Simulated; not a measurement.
{"formula": "K4Mg2SnGe", "space_group": "Amm2", "property": "effective masses", "method": {"name": "r²SCAN without spin–orbit coupling or phonons, as the bare bands' conductivity masses, averaged over each edge's carriers at 300 K", "program": "The DFT code and BoltzTraP2 26.3.1", "known_error": "In our tests against HSE06 with spin–orbit coupling, r²SCAN's mean masses were 8% off for the electrons of 12 semiconductors and 13% off for the holes of nine, which were mostly too light."}, "notes": ["A carrier's mass is the harmonic mean over directions.", "The distance to the next band is the least at one k-point, among the states within 0.1 eV of the edge.", "Coordinates of k are in the reciprocal axes of the conventional cell."], "caution": "The crystal's structure or ground state is in some doubt; see the notes after the results.", "values": {"electron_mass_mₑ": 0.19, "electron_masses_by_direction_mₑ": {"along a": 0.13, "along b": 0.18, "along c": 0.36}, "electron_density_of_states_mass_mₑ": 0.18, "effective_density_of_conduction_states_at_300_K_per_cm3": 1.8e+18, "conduction_bottom_at": "Γ", "distance_to_the_next_conduction_band_eV": 0.1, "hole_mass_mₑ": 1.1, "hole_masses_by_direction_mₑ": {"along b": 0.69, "along a": 1.0, "along c": 4.0}, "hole_density_of_states_mass_mₑ": 1.4, "effective_density_of_valence_states_at_300_K_per_cm3": 4e+19, "valence_top_at": "zone-boundary point k = (0, 1, 0)", "distance_to_the_next_valence_band_eV": 0.25}, "structure": {"cell": {"a": 6.409, "b": 10.838, "c": 8.538}, "sites": [["K", "4d", 0, 0.1682, 0], ["K", "4e", 0.5, 0.1716, 0.2679], ["Mg", "4c", 0.2566, 0, 0.6478], ["Sn", "2a", 0, 0, 0.3847], ["Ge", "2b", 0.5, 0, 0.8912]], "relaxed_in": "r²SCAN", "starting_structure": "a calculated one from the Open Quantum Materials Database"}, "ground_state": {"method": "r²SCAN", "program": "dft", "energy_above_hull_meV_per_atom": 23, "magnetic_order": "none"}, "notes_on_the_results": {"notes": ["The remaining notes are on the crystal's structure and ground state.", "In r²SCAN, a gap as narrow as this crystal's is often half the real one, or less."]}, "run_times": {"this_property": ["r²SCAN single point with band energies, 2 runs (8 atoms, 105 k-points): 20 s (bands at 39 k-points) and 29 s (bands at 75 k-points) on 4 vCPUs (Intel Xeon).", "r²SCAN single point with band energies, 4 runs (8 atoms, 105 k-points): from 23 s to 31 s (both of those: bands at 320 k-points) on 16 vCPUs (Intel Xeon), summing to 1.8 min.", "BoltzTraP2, band interpolation and Boltzmann transport (8 atoms, 5 bands, 564 irreducible k-points): 14 s on 4 vCPUs (AMD EPYC).", "Together these used 33 vCPU-minutes."]}}